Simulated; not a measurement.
{"formula": "SrSO4", "space_group": "Pnma", "property": "point defect", "of": {"defect": "Li on Sr's site"}, "method": {"name": "HSE06 supercell at one k-point, with the atoms held where r²SCAN left them after a search in PBEsol, and corrected for its size", "program": "VASP 6.6.1, with our DFT code for the band gap and the permittivities, and pydefect 0.10.1 for the correction", "known_error": "Only two deep acceptors' levels were checked, which were 0.06 and 0.13 eV deeper than measured; it binds localised holes less deeply than our study in r²SCAN, by up to 2 eV in the widest gaps."}, "notes": ["Charges from +1 to −1 were calculated, in a supercell of 96 atoms whose images lie 10.8 Å apart. There, at one mean-value k-point, away from Γ, VASP relaxed eight defect structures with PBEsol, and then, with r²SCAN, the best at each charge that the defect held. A relaxation stops, often at its first step in the second functional, once it is predicted to gain under 4 meV more in the first or 8 meV in the second, and that gain is counted. One that runs out of steps may have up to 50 meV left. The size correction (after Kumagai and Oba) uses a static permittivity of 8 to 38 by axis.", "Only the nearest neighbours are listed, so longer bonds may be left out.", "The remaining notes are on the crystal's structure and ground state.", "The gap in r²SCAN is typically 20 to 30% too narrow, by our tests."], "caution": "Some of these results are doubtful; see the notes after them.", "structure": {"cell": {"a": 8.361, "b": 5.353, "c": 6.883}, "sites": [["Sr", "4c", 0.1838, 0.25, 0.1572], ["S", "4c", 0.0629, 0.25, 0.6842], ["O", "4c", 0.1952, 0.25, 0.542], ["O", "4c", 0.4057, 0.25, 0.9095], ["O", "8d", 0.0781, 0.0249, 0.8104]], "relaxed_in": "r²SCAN", "starting_structure": "a measured one from the Crystallography Open Database"}, "values": {"host_band_gap_eV": 8.09, "stable_charges": [0, -1], "further_charges_may_be_stable": true, "transition_levels": [{"charges": "0/-1", "above_valence_band_eV": null, "below_conduction_band_eV": null}]}, "ground_state": {"method": "r²SCAN", "program": "our DFT code", "energy_above_hull_meV_per_atom": 0, "magnetic_order": "none"}, "notes_on_the_results": {"notes": ["VASP then ran HSE06 on two of the defect's structures and on the perfect cell, with the atoms held. Those are the states that were stable in r²SCAN or might become so, and the hybrid hasn't tested any other charge. The valence-band top is the perfect cell's highest level, moved by r²SCAN's step from its k-point to the true top, and the gap of 8.1 eV is HSE06's by our DFT code.", "As the Fermi level rises through the gap, the defect's charge goes from 0 to −1. (0/−1) isn't settled: at a charge of 0, the study in r²SCAN, with self-interaction taken out, traps its hole, and the hybrid binds it less than that study does, and by under 0.6 eV if at all, on a structure from that study. It isn't known whether the defect can turn positive.", "Counting from the valence-band top, the study from r²SCAN's energies, in the same gap, has (0/−1) at 1.65 eV. That study's energy at a charge of 0 isn't plain r²SCAN's, whose self-interaction tends to spread a carrier. The trapped hole's energy is taken from its orbital, as calculated in the same structure without that carrier.", "At a charge of −1, it has 3 O at 1.97 Å, where Sr had 10 O at 2.52 to 2.97 Å (of which 7 O are now 2.76 to 3.82 Å away), and lies 1.0 Å off the site.", "With self-interaction taken out, the study in r²SCAN traps a hole 1.65 eV from the valence-band top, at a charge of 0. Methods can differ by half an eV or more on such a carrier, even on one structure.", "These further numbers aren't settled. A state at a charge of 0 isn't counted, since a carrier is bound less than in r²SCAN with its self-interaction taken out. If it is counted, then by HSE06's own states, at 0 and −1, (0/−1) lies 0.59 eV above the valence-band top.", "No starting structure put a second hole into the first one's distortion, so a state with two may lie lower than any here, which would deepen its level or add one.", "HSE06 often makes so wide a gap too narrow, by a few tenths of an eV or, in the widest, by over 2 eV, so levels may lie further from one edge or both than is given, and one just inside the true gap may be missed.", "Another form of this crystal is 2 meV per atom lower, so this one may be unstable to a distortion that this supercell can't hold."]}, "run_times": {"this_property": ["Our DFT code, r²SCAN single point (24 atoms, 36 k-points): 10 s on 4 vCPUs (AMD EPYC).", "Our DFT code, HSE06 single point with band energies (24 atoms, 24 k-points, bands at 3 k-points): 70 s on 16 vCPUs (AMD EPYC).", "Our DFT code, r²SCAN single point with band energies (24 atoms, 90 k-points, bands at 4 k-points): 19 s on 4 vCPUs (AMD EPYC).", "Our DFT code, r²SCAN DFPT Γ-point phonons, permittivity and Born charges with their ground state (24 atoms, 36 k-points, further k-points of its own for the field's response): 47 s on 16 vCPUs (AMD EPYC).", "pydefect, finite-size charge corrections, 19 runs: 2 to 4 s each on 4 vCPUs (AMD EPYC), summing to 53 s.", "Its runs, timed or not, include those on the perfect crystal, and the semilocal search for the defect's structures."]}}